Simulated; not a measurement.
{"material": "Sn on 6H-SiC(000-1)", "family": "contacts to silicon carbide", "design": {"semiconductor": "6H-SiC", "face": "(000-1)", "contact": "Sn"}, "name": "Sn on 6H-SiC(000-1)", "semiconductor": "6H-SiC", "semiconductor_face": "(000-1)", "contact": "Sn", "contact_structure": "white tin", "contact_space_group": "I4_1/amd", "spin": "none, so any magnetic order is left out", "terminating_element": null, "segregated_element": null, "method": "Periodic cells of alternating semiconductor and contact, each with two interfaces and its own orientation of the contact, which takes the strain. The learned potential PET-MAD chose each cell's endings and arrangement. Our DFT code then relaxed all but the semiconductor's middle in r²SCAN (PAW, 480 eV). A barrier joins r²SCAN's Fermi level to the bulk's HSE06 band edges through the electrostatic potential in that middle, with spin–orbit coupling in the valence edge. It is the named face's, and the interface energy is the mean of that face's and the opposite one's. The interface energy is against the bulk semiconductor and the strained contact, whose strain energy is the learned potential's, at the chemical potentials given, which are in the middle of any range that is left free, and against the pure element for any added atoms. That with no reservoir has each cell at the potentials that favour it least, of those that the two crystals allow. A relaxation has settled once its forces are under 0.12 eV/Å and the next step promises under 0.03 eV, or once they are under 0.35 eV/Å and two steps have gained under 0.03 eV.", "check_against_measurements": {"summary": "This method failed its comparison with measurements on such contacts. Against 8 published barriers of cleanly laid or reacted contacts on bare 6H-SiC, it was 0.39 eV off (root mean square), and 0.18 eV too high on average. Seven more, on oxygen-covered 3C-SiC, were 0.71 eV too low. Over all 15, the difference between two contacts was 0.51 eV off, which is worse than the 0.41 eV of predicting none, and had the right sign in only 12 of 23 pairs that differ by 0.2 eV or more. Most compounds, and interface energies, are unchecked. The calculated gaps are 0.11 to 0.14 eV under the measured ones in Hara's thesis (Kyoto University). So these values are this method's, and aren't known to be a real contact's.", "properties": {}}, "notes": ["on this polar face the barrier is rough, as the potential's slope in the semiconductor's middle is followed in a straight line to the face", "every interface is clean and at 0 K; the search lets the outer 3 to 4 Å of each crystal mix, which for a reactive metal can take up most or all of the contact, as that may be only 11 Å thick", "the search is short and can miss the lowest arrangement, and the barriers have no image lowering or band bending", "the k-mesh is shifted to leave out the zone's centre, so states at a band's very edge aren't sampled; a negative barrier means that the Fermi level lies in the band, and its size is rough", "VASP supplied the band edges' small steps from the k-mesh to the true extrema, and the spin–orbit shift", "the search could add or remove outer atoms, so the element that meets the contact needn't be the one that usually ends this face"], "caution": "Some of these results are doubtful; see the notes after them.", "electron_barrier_eV": 1.74, "hole_barrier_eV": 1.17, "hse06_band_gap_eV": 2.91, "interface_energy_J_per_m2": 1.67, "interface_energy_with_no_reservoir_J_per_m2": 1.75, "values_are": "means over the cells", "cells_without_a_result": 0, "barrier_standard_error_eV": 0.29, "barrier_standard_error_is": "from these cells' scatter", "chemical_potentials_against_the_elements_eV": {"Si": -0.36, "C": -0.36, "Sn": 0.0}, "cells": [{"contact_face": "(101)", "contact_strains_percent": [6.2, 4.6], "area_angstrom2": 65.6, "formula": "C72Si72Sn39", "electron_barrier_eV": 2.04, "hole_barrier_eV": 0.87, "interface_energy_J_per_m2": 1.5, "rough_electron_barrier_at_the_opposite_face_eV": 0.97, "k_mesh": [4, 4, 1], "largest_force_eV_per_angstrom": 0.085, "relaxation_settled": true, "thickest_mixed_layer_angstrom": 0.0, "contact_atoms": 39, "contact_atoms_over_3.6_angstrom_from_the_semiconductors": 24, "structure_from_the_learned_potential": {"lattice_angstrom": [[-3.077, 5.329, 0.0], [-7.692, -7.993, 0.0], [-3.559, -4.671, 39.592]], "species": ["Sn", "Sn", "Sn", "Sn", "Sn", "Sn", "Sn", "Sn", "Sn", "Sn", "Sn", "Sn", "Sn", "Si", "Si", "Si", "Si", "Si", "Si", "Si", "Si", "C", "C", "C", "C", "C", "C", "C", "C", "Si", "Si", "Si", "Si", "Si", "Si", "Si", "Si", "C", "C", "C", "C", "C", "C", "C", "C", "Si", "Si", "Si", "Si", "Si", "Si", "Si", "Si", "C", "C", "C", "C", "C", "C", "C", "C", "Si", "Si", "Si", "Si", "Si", "Si", "Si", "Si", "C", "C", "C", "C", "C", "C", "C", "C", "Si", "Si", "Si", "Si", "Si", "Si", "Si", "Si", "C", "C", "C", "C", "C", "C", "C", "C", "Si", "Si", "Si", "Si", "Si", "Si", "Si", "Si", "C", "C", "C", "C", "C", "C", "C", "C", "Si", "Si", "Si", "Si", "Si", "Si", "Si", "Si", "C", "C", "C", "C", "C", "C", "C", "C", "Si", "Si", "Si", "Si", "Si", "Si", "Si", "Si", "C", "C", "C", "C", "C", "C", "C", "C", "Si", "Si", "Si", "Si", "Si", "Si", "Si", "Si", "C", "C", "C", "C", "C", "C", "C", "C", "Sn", "Sn", "Sn", "Sn", "Sn", "Sn", "Sn", "Sn", "Sn", "Sn", "Sn", "Sn", "Sn", "Sn", "Sn", "Sn", "Sn", "Sn", "Sn", "Sn", "Sn", "Sn", "Sn", "Sn", "Sn", "Sn"], "cartesian_positions_angstrom": [[-7.697, -3.261, -15.647], [-3.431, -4.587, -15.849], [-6.318, -6.036, -15.826], [-1.89, -0.563, -16.135], [-3.571, 2.025, -16.183], [-4.811, -1.845, -16.111], [-9.27, -3.575, -13.047], [-3.121, 1.792, -13.104], [-7.727, -6.289, -13.069], [-1.585, -0.965, -13.072], [-4.487, -1.121, -13.047], [-6.227, -3.45, -12.966], [-6.837, 0.471, -12.737], [-9.221, -3.546, -10.393], [-7.684, -6.213, -10.4], [-3.085, 1.779, -10.406], [-1.541, -0.89, -10.399], [-6.174, 1.733, -10.396], [-7.665, -0.833, -10.405], [-4.598, -0.913, -10.384], [-6.172, -3.53, -10.328], [-9.208, -1.76, -9.799], [-3.074, 3.559, -9.782], [-3.063, -1.804, -9.783], [-1.54, 0.892, -9.787], [-4.611, 0.875, -9.776], [-7.701, -4.444, -9.756], [-6.155, -1.753, -9.746], [-4.645, -4.416, -9.7], [-9.222, -1.768, -7.882], [-3.078, 3.555, -7.878], [-1.54, 0.89, -7.881], [-3.073, -1.786, -7.877], [-4.613, 0.886, -7.874], [-7.696, -4.442, -7.86], [-6.154, -1.764, -7.855], [-4.621, -4.432, -7.833], [-10.764, -2.659, -7.27], [-3.073, -0.005, -7.265], [-4.611, 2.662, -7.258], [-1.544, 2.664, -7.257], [-7.692, -2.661, -7.252], [-6.159, -5.33, -7.241], [-6.152, 0.009, -7.242], [-4.615, -2.653, -7.24], [-7.692, -2.664, -5.349], [-6.151, 0.003, -5.344], [-4.614, 2.664, -5.353], [-6.156, -5.332, -5.343], [-4.614, -2.66, -5.344], [-3.075, -0.001, -5.356], [-9.232, -5.33, -5.353], [0.002, 0.002, -5.359], [-9.23, -1.778, -4.722], [-4.616, -4.44, -4.721], [-3.075, -1.775, -4.723], [-7.694, -4.441, -4.723], [-6.154, -1.775, -4.721], [-4.612, 0.889, -4.723], [-3.077, 3.555, -4.727], [-1.538, 0.887, -4.727], [-9.23, -1.776, -2.831], [-4.615, -4.441, -2.831], [-3.077, -1.776, -2.831], [-7.692, -4.441, -2.831], [-6.153, -1.776, -2.831], [-4.615, 0.888, -2.831], [-3.077, 3.553, -2.831], [-1.538, 0.888, -2.831], [-7.692, -6.217, -2.204], [-6.153, -3.553, -2.204], [-4.615, -0.888, -2.204], [-9.23, -3.553, -2.204], [-7.692, -0.888, -2.204], [-6.153, 1.776, -2.204], [-1.538, -0.888, -2.204], [-3.077, 1.776, -2.204], [-7.692, -6.217, -0.317], [-6.153, -3.553, -0.317], [-4.615, -0.888, -0.317], [-9.23, -3.553, -0.317], [-7.692, -0.888, -0.317], [-6.153, 1.776, -0.317], [-1.538, -0.888, -0.317], [-3.077, 1.776, -0.317], [-7.692, -2.664, 0.307], [-6.153, 0.0, 0.307], [-4.615, 2.664, 0.307], [-6.153, -5.329, 0.307], [-4.615, -2.664, 0.307], [-3.077, 0.0, 0.307], [-9.23, -5.329, 0.307], [0.0, 0.0, 0.307], [-7.692, -2.664, 2.2], [-6.153, 0.0, 2.2], [-4.615, 2.664, 2.2], [-6.153, -5.329, 2.2], [-4.615, -2.664, 2.2], [-3.077, 0.0, 2.2], [-9.23, -5.329, 2.2], [0.0, 0.0, 2.2], [-7.692, -6.217, 2.831], [-6.153, -3.553, 2.831], [-4.615, -0.888, 2.831], [-9.23, -3.553, 2.831], [-7.692, -0.888, 2.831], [-6.153, 1.776, 2.831], [-1.538, -0.888, 2.831], [-3.077, 1.776, 2.831], [-7.691, -6.219, 4.725], [-6.154, -3.555, 4.725], [-4.616, -0.891, 4.724], [-9.229, -3.554, 4.725], [-7.692, -0.891, 4.725], [-6.154, 1.773, 4.723], [-1.538, -0.891, 4.724], [-3.077, 1.774, 4.724], [-9.23, -1.779, 5.349], [-4.616, -4.444, 5.348], [-3.078, -1.78, 5.344], [-7.692, -4.443, 5.349], [-6.154, -1.779, 5.347], [-4.616, 0.885, 5.345], [-3.076, 3.551, 5.346], [-1.538, 0.886, 5.346], [-6.155, -1.782, 7.245], [-3.077, -1.781, 7.241], [-4.616, -4.446, 7.246], [-3.075, 3.549, 7.244], [-4.616, 0.884, 7.242], [-1.537, 0.885, 7.244], [-7.692, -4.445, 7.249], [-9.23, -1.78, 7.249], [-7.692, -2.669, 7.864], [-4.614, 2.661, 7.852], [-3.075, -0.004, 7.85], [-6.154, -5.334, 7.864], [-6.155, -0.006, 7.858], [-4.617, -2.67, 7.858], [-1.539, 2.66, 7.863], [-7.692, -7.999, 7.863], [-4.612, 2.66, 9.763], [-3.076, -0.006, 9.758], [-7.692, -2.67, 9.781], [-6.154, -5.335, 9.782], [-6.154, -0.006, 9.772], [-4.615, -2.671, 9.772], [-9.228, -5.332, 9.78], [-10.766, -2.67, 9.78], [-3.076, -1.782, 10.338], [-9.23, -1.782, 10.37], [-4.614, 0.882, 10.339], [-7.691, -4.446, 10.371], [-6.152, -1.782, 10.364], [-4.613, -4.446, 10.365], [-1.54, 0.881, 10.355], [-3.078, 3.546, 10.368], [-4.608, 0.88, 12.573], [-3.073, -1.779, 12.572], [-9.229, -1.784, 12.628], [-7.691, -4.447, 12.628], [-4.613, -4.449, 12.631], [-3.074, 3.547, 12.638], [-6.151, -1.785, 12.627], [-1.534, 0.884, 12.607], [-4.079, 2.921, 15.715], [-5.542, -1.458, 15.782], [-2.059, 0.536, 15.727], [-3.681, -3.936, 15.738], [-7.0, -5.861, 15.944], [-8.128, -2.961, 16.191], [-2.482, 3.865, 18.151], [-3.837, -0.456, 18.251], [-5.236, -4.801, 18.325], [-5.47, 2.154, 18.545], [-6.666, -2.074, 18.736], [-0.864, 1.246, 18.441], [-8.619, -3.276, 20.803], [-2.42, 0.41, 20.946], [-3.64, -3.924, 21.389], [-3.733, 3.207, 20.982], [-5.173, -1.263, 21.33], [-6.884, -5.825, 20.777]]}, "structure_relaxed_in_r2scan": {"lattice_angstrom": [[-3.077, 5.329, 0.0], [-7.692, -7.993, 0.0], [-2.827, -4.914, 39.234]], "species": ["Sn", "Sn", "Sn", "Sn", "Sn", "Sn", "Sn", "Sn", "Sn", "Sn", "Sn", "Sn", "Sn", "Si", "Si", "Si", "Si", "Si", "Si", "Si", "Si", "C", "C", "C", "C", "C", "C", "C", "C", "Si", "Si", "Si", "Si", "Si", "Si", "Si", "Si", "C", "C", "C", "C", "C", "C", "C", "C", "Si", "Si", "Si", "Si", "Si", "Si", "Si", "Si", "C", "C", "C", "C", "C", "C", "C", "C", "Si", "Si", "Si", "Si", "Si", "Si", "Si", "Si", "C", "C", "C", "C", "C", "C", "C", "C", "Si", "Si", "Si", "Si", "Si", "Si", "Si", "Si", "C", "C", "C", "C", "C", "C", "C", "C", "Si", "Si", "Si", "Si", "Si", "Si", "Si", "Si", "C", "C", "C", "C", "C", "C", "C", "C", "Si", "Si", "Si", "Si", "Si", "Si", "Si", "Si", "C", "C", "C", "C", "C", "C", "C", "C", "Si", "Si", "Si", "Si", "Si", "Si", "Si", "Si", "C", "C", "C", "C", "C", "C", "C", "C", "Si", "Si", "Si", "Si", "Si", "Si", "Si", "Si", "C", "C", "C", "C", "C", "C", "C", "C", "Sn", "Sn", "Sn", "Sn", "Sn", "Sn", "Sn", "Sn", "Sn", "Sn", "Sn", "Sn", "Sn", "Sn", "Sn", "Sn", "Sn", "Sn", "Sn", "Sn", "Sn", "Sn", "Sn", "Sn", "Sn", "Sn"], "cartesian_positions_angstrom": [[-7.985, -3.023, -15.832], [-3.626, -4.43, -15.942], [-6.493, -5.697, -15.824], [-2.01, -1.058, -16.015], [-3.73, 1.51, -15.96], [-4.933, -1.676, -16.213], [-9.214, -3.52, -13.09], [-3.036, 1.849, -13.088], [-7.625, -6.267, -13.065], [-1.566, -0.913, -13.092], [-4.516, -1.132, -13.077], [-6.238, -3.44, -12.985], [-6.83, 0.482, -12.742], [-9.212, -3.553, -10.41], [-7.671, -6.217, -10.406], [-3.093, 1.765, -10.403], [-1.542, -0.908, -10.4], [-6.186, 1.724, -10.404], [-7.653, -0.836, -10.401], [-4.608, -0.925, -10.4], [-6.161, -3.538, -10.348], [-9.202, -1.769, -9.802], [-3.07, 3.548, -9.796], [-3.063, -1.809, -9.788], [-1.536, 0.88, -9.805], [-4.615, 0.865, -9.784], [-7.696, -4.449, -9.759], [-6.15, -1.763, -9.736], [-4.639, -4.425, -9.683], [-9.214, -1.772, -7.887], [-3.073, 3.548, -7.885], [-1.536, 0.883, -7.889], [-3.071, -1.793, -7.878], [-4.614, 0.878, -7.879], [-7.691, -4.444, -7.868], [-6.149, -1.768, -7.856], [-4.622, -4.435, -7.83], [-10.759, -2.665, -7.274], [-3.069, -0.009, -7.266], [-4.606, 2.658, -7.26], [-1.538, 2.658, -7.261], [-7.687, -2.666, -7.248], [-6.158, -5.334, -7.236], [-6.15, 0.005, -7.235], [-4.61, -2.655, -7.232], [-7.69, -2.664, -5.35], [-6.149, 0.002, -5.344], [-4.611, 2.662, -5.356], [-6.155, -5.332, -5.345], [-4.611, -2.66, -5.342], [-3.072, -0.003, -5.359], [-9.23, -5.332, -5.357], [0.004, -0.0, -5.362], [-9.23, -1.78, -4.723], [-4.615, -4.44, -4.721], [-3.071, -1.777, -4.723], [-7.694, -4.442, -4.724], [-6.153, -1.776, -4.72], [-4.609, 0.887, -4.724], [-3.076, 3.552, -4.73], [-1.536, 0.886, -4.73], [-9.23, -1.776, -2.831], [-4.615, -4.441, -2.831], [-3.077, -1.776, -2.831], [-7.692, -4.441, -2.831], [-6.153, -1.776, -2.831], [-4.615, 0.888, -2.831], [-3.077, 3.553, -2.831], [-1.538, 0.888, -2.831], [-7.692, -6.217, -2.204], [-6.153, -3.553, -2.204], [-4.615, -0.888, -2.204], [-9.23, -3.553, -2.204], [-7.692, -0.888, -2.204], [-6.153, 1.776, -2.204], [-1.538, -0.888, -2.204], [-3.077, 1.776, -2.204], [-7.692, -6.217, -0.317], [-6.153, -3.553, -0.317], [-4.615, -0.888, -0.317], [-9.23, -3.553, -0.317], [-7.692, -0.888, -0.317], [-6.153, 1.776, -0.317], [-1.538, -0.888, -0.317], [-3.077, 1.776, -0.317], [-7.692, -2.664, 0.307], [-6.153, 0.0, 0.307], [-4.615, 2.664, 0.307], [-6.153, -5.329, 0.307], [-4.615, -2.664, 0.307], [-3.077, 0.0, 0.307], [-9.23, -5.329, 0.307], [0.0, 0.0, 0.307], [-7.692, -2.664, 2.2], [-6.153, 0.0, 2.2], [-4.615, 2.664, 2.2], [-6.153, -5.329, 2.2], [-4.615, -2.664, 2.2], [-3.077, 0.0, 2.2], [-9.23, -5.329, 2.2], [0.0, 0.0, 2.2], [-7.692, -6.217, 2.831], [-6.153, -3.553, 2.831], [-4.615, -0.888, 2.831], [-9.23, -3.553, 2.831], [-7.692, -0.888, 2.831], [-6.153, 1.776, 2.831], [-1.538, -0.888, 2.831], [-3.077, 1.776, 2.831], [-7.695, -6.208, 4.725], [-6.158, -3.544, 4.724], [-4.62, -0.879, 4.723], [-9.234, -3.543, 4.725], [-7.696, -0.879, 4.724], [-6.158, 1.785, 4.723], [-1.542, -0.879, 4.724], [-3.08, 1.786, 4.724], [-9.234, -1.766, 5.349], [-4.62, -4.43, 5.344], [-3.081, -1.765, 5.344], [-7.696, -4.43, 5.349], [-6.159, -1.766, 5.344], [-4.619, 0.9, 5.344], [-3.08, 3.565, 5.348], [-1.541, 0.9, 5.348], [-6.161, -1.758, 7.237], [-3.083, -1.756, 7.237], [-4.622, -4.422, 7.238], [-3.082, 3.574, 7.243], [-4.621, 0.909, 7.238], [-1.544, 0.909, 7.244], [-7.699, -4.421, 7.246], [-9.237, -1.757, 7.246], [-7.698, -2.643, 7.866], [-4.62, 2.688, 7.853], [-3.082, 0.022, 7.853], [-6.16, -5.307, 7.865], [-6.16, 0.02, 7.85], [-4.622, -2.644, 7.85], [-1.544, 2.687, 7.868], [-7.698, -7.971, 7.868], [-4.631, 2.697, 9.756], [-3.093, 0.033, 9.757], [-7.704, -2.631, 9.775], [-6.166, -5.295, 9.772], [-6.168, 0.033, 9.753], [-4.631, -2.632, 9.752], [-9.25, -5.302, 9.778], [-10.788, -2.638, 9.777], [-3.096, -1.743, 10.338], [-9.249, -1.744, 10.368], [-4.635, 0.923, 10.34], [-7.711, -4.409, 10.37], [-6.166, -1.74, 10.355], [-4.629, -4.405, 10.351], [-1.559, 0.915, 10.372], [-3.097, 3.58, 10.374], [-4.651, 0.921, 12.564], [-3.112, -1.748, 12.562], [-9.25, -1.742, 12.614], [-7.712, -4.399, 12.619], [-4.628, -4.387, 12.59], [-3.124, 3.575, 12.62], [-6.152, -1.719, 12.602], [-1.572, 0.917, 12.614], [-4.299, 2.352, 15.727], [-5.802, -1.61, 15.84], [-2.803, -0.325, 15.624], [-4.258, -4.278, 15.855], [-5.924, -6.828, 15.638], [-7.455, -4.175, 15.65], [-2.158, 3.709, 17.383], [-3.642, -0.783, 18.402], [-4.874, -4.645, 18.84], [-5.184, 1.891, 18.52], [-6.376, -1.958, 18.918], [-0.643, 1.024, 17.351], [-8.672, -3.536, 20.045], [-1.992, 0.252, 20.554], [-3.653, -3.827, 21.527], [-3.47, 2.931, 20.637], [-5.263, -1.23, 21.659], [-7.154, -6.202, 20.018]]}}, {"contact_face": "(110)", "contact_strains_percent": [3.4, -4.3], "area_angstrom2": 65.6, "formula": "C64Si68Sn43", "electron_barrier_eV": 1.45, "hole_barrier_eV": 1.46, "interface_energy_J_per_m2": 1.84, "rough_electron_barrier_at_the_opposite_face_eV": 0.95, "k_mesh": [4, 4, 1], "largest_force_eV_per_angstrom": 0.114, "relaxation_settled": true, "thickest_mixed_layer_angstrom": 0.0, "contact_atoms": 43, "contact_atoms_over_3.6_angstrom_from_the_semiconductors": 30, "structure_from_the_learned_potential": {"lattice_angstrom": [[6.153, 0.0, 0.0], [0.0, 10.658, 0.0], [-0.198, 1.421, 39.744]], "species": ["Sn", "Sn", "Sn", "Sn", "Sn", "Sn", "Sn", "Sn", "Sn", "Sn", "Sn", "Sn", "Si", "Si", "Si", "Si", "Si", "Si", "Si", "Si", "C", "C", "C", "C", "C", "C", "C", "C", "Si", "Si", "Si", "Si", "Si", "Si", "Si", "Si", "C", "C", "C", "C", "C", "C", "C", "C", "Si", "Si", "Si", "Si", "Si", "Si", "Si", "Si", "C", "C", "C", "C", "C", "C", "C", "C", "Si", "Si", "Si", "Si", "Si", "Si", "Si", "Si", "C", "C", "C", "C", "C", "C", "C", "C", "Si", "Si", "Si", "Si", "Si", "Si", "Si", "Si", "C", "C", "C", "C", "C", "C", "C", "C", "Si", "Si", "Si", "Si", "Si", "Si", "Si", "Si", "C", "C", "C", "C", "C", "C", "C", "C", "Si", "Si", "Si", "Si", "Si", "Si", "Si", "Si", "C", "C", "C", "C", "C", "C", "C", "C", "Si", "Si", "Si", "Si", "Si", "Si", "Si", "Si", "C", "C", "C", "C", "C", "C", "C", "C", "Si", "Si", "Si", "Si", "Sn", "Sn", "Sn", "Sn", "Sn", "Sn", "Sn", "Sn", "Sn", "Sn", "Sn", "Sn", "Sn", "Sn", "Sn", "Sn", "Sn", "Sn", "Sn", "Sn", "Sn", "Sn", "Sn", "Sn", "Sn", "Sn", "Sn", "Sn", "Sn", "Sn", "Sn"], "cartesian_positions_angstrom": [[4.944, 10.036, -15.946], [2.638, 1.548, -15.958], [1.342, 8.066, -15.628], [3.833, 5.79, -15.756], [6.061, 3.498, -15.517], [1.374, 4.411, -13.043], [3.079, 1.973, -13.037], [6.002, 1.602, -13.081], [4.615, 9.543, -13.03], [1.72, 9.875, -13.082], [0.167, 7.111, -13.006], [3.834, 5.764, -12.71], [1.552, 9.771, -10.412], [3.11, 7.069, -10.397], [1.501, 4.436, -10.386], [4.587, 4.48, -10.394], [6.133, 1.777, -10.411], [3.062, 1.788, -10.38], [4.625, 9.762, -10.382], [0.038, 7.114, -10.35], [3.084, 8.864, -9.795], [3.058, 3.565, -9.774], [6.116, 3.552, -9.787], [4.6, 0.884, -9.782], [1.526, 0.894, -9.784], [1.561, 6.208, -9.752], [0.018, 8.895, -9.764], [4.654, 6.236, -9.71], [3.071, 3.56, -7.87], [3.08, 8.874, -7.88], [6.14, 3.555, -7.877], [1.532, 0.891, -7.879], [4.609, 0.89, -7.874], [1.55, 6.213, -7.859], [0.006, 8.887, -7.864], [4.628, 6.222, -7.838], [3.071, 10.655, -7.268], [1.531, 2.668, -7.264], [4.607, 2.665, -7.258], [1.543, 7.992, -7.254], [6.15, 0.005, -7.258], [3.086, 5.33, -7.242], [0.01, 5.325, -7.243], [4.62, 8.002, -7.246], [6.158, 5.327, -5.344], [1.541, 7.994, -5.349], [0.0, 0.003, -5.352], [1.536, 2.664, -5.355], [3.08, 5.329, -5.344], [4.618, 7.998, -5.346], [3.076, 10.657, -5.357], [4.614, 2.664, -5.352], [4.618, 6.219, -4.722], [6.157, 8.884, -4.723], [4.614, 0.887, -4.727], [6.153, 3.55, -4.723], [1.541, 6.218, -4.721], [3.078, 8.883, -4.723], [1.539, 0.888, -4.727], [3.075, 3.551, -4.724], [4.615, 6.217, -2.831], [6.153, 8.882, -2.831], [4.615, 0.888, -2.831], [6.153, 3.553, -2.831], [1.538, 6.217, -2.831], [3.077, 8.882, -2.831], [1.538, 0.888, -2.831], [3.077, 3.553, -2.831], [3.077, 7.105, -2.204], [4.615, 9.77, -2.204], [3.077, 1.776, -2.204], [4.615, 4.441, -2.204], [6.153, 7.105, -2.204], [1.538, 9.77, -2.204], [6.153, 1.776, -2.204], [1.538, 4.441, -2.204], [3.077, 7.105, -0.317], [4.615, 9.77, -0.317], [3.077, 1.776, -0.317], [4.615, 4.441, -0.317], [6.153, 7.105, -0.317], [1.538, 9.77, -0.317], [6.153, 1.776, -0.317], [1.538, 4.441, -0.317], [6.153, 5.329, 0.307], [1.538, 7.993, 0.307], [0.0, 0.0, 0.307], [1.538, 2.664, 0.307], [3.077, 5.329, 0.307], [4.615, 7.993, 0.307], [3.077, 10.658, 0.307], [4.615, 2.664, 0.307], [6.153, 5.329, 2.2], [1.538, 7.993, 2.2], [0.0, 0.0, 2.2], [1.538, 2.664, 2.2], [3.077, 5.329, 2.2], [4.615, 7.993, 2.2], [3.077, 10.658, 2.2], [4.615, 2.664, 2.2], [3.077, 7.105, 2.831], [4.615, 9.77, 2.831], [3.077, 1.776, 2.831], [4.615, 4.441, 2.831], [6.153, 7.105, 2.831], [1.538, 9.77, 2.831], [6.153, 1.776, 2.831], [1.538, 4.441, 2.831], [3.076, 7.106, 4.716], [4.617, 9.765, 4.725], [3.079, 1.778, 4.72], [4.614, 4.438, 4.724], [6.151, 7.106, 4.722], [1.539, 9.765, 4.72], [6.154, 1.776, 4.714], [1.537, 4.437, 4.719], [4.61, 6.216, 5.343], [6.158, 8.88, 5.369], [4.619, 0.886, 5.339], [6.156, 3.548, 5.346], [1.539, 6.216, 5.338], [3.074, 8.877, 5.35], [1.539, 0.886, 5.336], [3.072, 3.554, 5.365], [1.553, 0.87, 7.221], [1.522, 6.199, 7.224], [4.605, 0.897, 7.228], [4.623, 6.223, 7.236], [6.142, 3.549, 7.245], [3.087, 8.881, 7.25], [3.08, 3.544, 7.272], [6.15, 8.871, 7.279], [3.084, -0.005, 7.82], [6.146, 5.319, 7.825], [4.615, 7.993, 7.845], [4.613, 2.666, 7.841], [0.002, 0.004, 7.86], [1.534, 2.647, 7.87], [3.071, 5.332, 7.869], [1.545, 7.974, 7.878], [1.405, 2.278, 9.717], [6.117, 0.333, 9.72], [1.684, 7.603, 9.73], [3.093, 5.63, 9.74], [6.057, 5.462, 10.056], [3.206, 0.148, 10.052], [4.478, 8.019, 10.089], [4.749, 2.718, 10.089], [0.913, 9.351, 11.566], [2.137, 3.995, 11.642], [0.506, 1.755, 13.5], [5.273, 8.232, 13.688], [2.973, 10.345, 13.629], [4.42, 3.864, 13.718], [1.504, 6.259, 13.641], [5.2, 0.315, 15.7], [0.38, 4.562, 15.767], [1.428, 8.823, 15.664], [2.659, 2.375, 15.544], [3.803, 6.504, 15.601], [3.019, 4.626, 17.783], [4.144, 8.94, 17.653], [5.43, 2.609, 17.775], [0.389, 6.879, 17.759], [1.695, 0.495, 17.698], [-0.215, 10.033, 19.89], [1.108, 3.738, 19.913], [2.3, 7.904, 19.841], [3.508, 1.554, 19.851], [4.67, 5.932, 19.99], [4.619, 3.513, 21.807], [5.841, 7.792, 22.021], [0.872, 1.348, 21.888], [1.96, 5.638, 22.157], [3.304, 9.867, 21.856]]}, "structure_relaxed_in_r2scan": {"lattice_angstrom": [[6.153, 0.0, 0.0], [0.0, 10.658, 0.0], [-0.196, 1.476, 39.773]], "species": ["Sn", "Sn", "Sn", "Sn", "Sn", "Sn", "Sn", "Sn", "Sn", "Sn", "Sn", "Sn", "Si", "Si", "Si", "Si", "Si", "Si", "Si", "Si", "C", "C", "C", "C", "C", "C", "C", "C", "Si", "Si", "Si", "Si", "Si", "Si", "Si", "Si", "C", "C", "C", "C", "C", "C", "C", "C", "Si", "Si", "Si", "Si", "Si", "Si", "Si", "Si", "C", "C", "C", "C", "C", "C", "C", "C", "Si", "Si", "Si", "Si", "Si", "Si", "Si", "Si", "C", "C", "C", "C", "C", "C", "C", "C", "Si", "Si", "Si", "Si", "Si", "Si", "Si", "Si", "C", "C", "C", "C", "C", "C", "C", "C", "Si", "Si", "Si", "Si", "Si", "Si", "Si", "Si", "C", "C", "C", "C", "C", "C", "C", "C", "Si", "Si", "Si", "Si", "Si", "Si", "Si", "Si", "C", "C", "C", "C", "C", "C", "C", "C", "Si", "Si", "Si", "Si", "Si", "Si", "Si", "Si", "C", "C", "C", "C", "C", "C", "C", "C", "Si", "Si", "Si", "Si", "Sn", "Sn", "Sn", "Sn", "Sn", "Sn", "Sn", "Sn", "Sn", "Sn", "Sn", "Sn", "Sn", "Sn", "Sn", "Sn", "Sn", "Sn", "Sn", "Sn", "Sn", "Sn", "Sn", "Sn", "Sn", "Sn", "Sn", "Sn", "Sn", "Sn", "Sn"], "cartesian_positions_angstrom": [[4.922, 9.993, -16.001], [2.696, 1.512, -16.016], [1.352, 8.156, -15.631], [3.807, 5.816, -15.734], [5.943, 3.496, -15.497], [1.374, 4.406, -13.092], [3.009, 1.921, -13.054], [5.978, 1.65, -13.089], [4.693, 9.602, -13.052], [1.731, 9.854, -13.067], [0.188, 7.13, -13.03], [3.838, 5.769, -12.7], [1.555, 9.768, -10.41], [3.114, 7.063, -10.398], [1.504, 4.438, -10.405], [4.586, 4.488, -10.404], [6.132, 1.784, -10.413], [3.065, 1.79, -10.397], [4.627, 9.758, -10.395], [0.038, 7.11, -10.356], [3.088, 8.86, -9.789], [3.058, 3.566, -9.771], [6.119, 3.554, -9.785], [4.603, 0.883, -9.78], [1.526, 0.893, -9.782], [1.56, 6.204, -9.751], [0.02, 8.889, -9.76], [4.656, 6.234, -9.698], [3.07, 3.558, -7.878], [3.082, 8.869, -7.882], [6.139, 3.552, -7.881], [1.532, 0.889, -7.884], [4.61, 0.885, -7.882], [1.55, 6.209, -7.864], [0.008, 8.884, -7.868], [4.634, 6.222, -7.838], [3.072, 10.651, -7.262], [1.53, 2.664, -7.258], [4.605, 2.66, -7.254], [1.544, 7.988, -7.247], [6.151, 0.002, -7.252], [3.087, 5.327, -7.236], [0.012, 5.32, -7.233], [4.623, 8.0, -7.235], [6.158, 5.324, -5.345], [1.541, 7.992, -5.351], [-0.001, 0.002, -5.355], [1.535, 2.664, -5.358], [3.079, 5.326, -5.347], [4.618, 7.998, -5.346], [3.075, 10.656, -5.36], [4.611, 2.662, -5.356], [4.618, 6.218, -4.719], [6.157, 8.885, -4.72], [4.613, 0.888, -4.724], [6.151, 3.549, -4.72], [1.541, 6.218, -4.718], [3.077, 8.883, -4.72], [1.538, 0.889, -4.725], [3.074, 3.55, -4.721], [4.615, 6.217, -2.831], [6.153, 8.882, -2.831], [4.615, 0.888, -2.831], [6.153, 3.553, -2.831], [1.538, 6.217, -2.831], [3.077, 8.882, -2.831], [1.538, 0.888, -2.831], [3.077, 3.553, -2.831], [3.077, 7.105, -2.204], [4.615, 9.77, -2.204], [3.077, 1.776, -2.204], [4.615, 4.441, -2.204], [6.153, 7.105, -2.204], [1.538, 9.77, -2.204], [6.153, 1.776, -2.204], [1.538, 4.441, -2.204], [3.077, 7.105, -0.317], [4.615, 9.77, -0.317], [3.077, 1.776, -0.317], [4.615, 4.441, -0.317], [6.153, 7.105, -0.317], [1.538, 9.77, -0.317], [6.153, 1.776, -0.317], [1.538, 4.441, -0.317], [6.153, 5.329, 0.307], [1.538, 7.993, 0.307], [0.0, 0.0, 0.307], [1.538, 2.664, 0.307], [3.077, 5.329, 0.307], [4.615, 7.993, 0.307], [3.077, 10.658, 0.307], [4.615, 2.664, 0.307], [6.153, 5.329, 2.2], [1.538, 7.993, 2.2], [0.0, 0.0, 2.2], [1.538, 2.664, 2.2], [3.077, 5.329, 2.2], [4.615, 7.993, 2.2], [3.077, 10.658, 2.2], [4.615, 2.664, 2.2], [3.077, 7.105, 2.831], [4.615, 9.77, 2.831], [3.077, 1.776, 2.831], [4.615, 4.441, 2.831], [6.153, 7.105, 2.831], [1.538, 9.77, 2.831], [6.153, 1.776, 2.831], [1.538, 4.441, 2.831], [3.077, 7.105, 4.718], [4.618, 9.765, 4.728], [3.079, 1.778, 4.721], [4.613, 4.438, 4.727], [6.152, 7.108, 4.725], [1.541, 9.765, 4.722], [6.154, 1.779, 4.716], [1.538, 4.438, 4.722], [4.611, 6.215, 5.342], [6.163, 8.881, 5.367], [4.622, 0.887, 5.335], [6.156, 3.549, 5.345], [1.54, 6.216, 5.338], [3.075, 8.875, 5.345], [1.537, 0.887, 5.33], [3.07, 3.552, 5.362], [1.555, 0.875, 7.209], [1.525, 6.203, 7.222], [4.609, 0.897, 7.224], [4.622, 6.224, 7.234], [6.14, 3.552, 7.245], [3.09, 8.88, 7.245], [3.08, 3.542, 7.27], [6.154, 8.87, 7.278], [3.083, -0.006, 7.806], [6.149, 5.322, 7.826], [4.617, 7.99, 7.84], [4.613, 2.662, 7.836], [0.01, 0.001, 7.861], [1.529, 2.646, 7.87], [3.07, 5.326, 7.87], [1.551, 7.973, 7.89], [1.411, 2.308, 9.727], [6.146, 0.291, 9.728], [1.687, 7.63, 9.754], [3.084, 5.58, 9.746], [6.045, 5.45, 10.061], [3.192, 0.128, 10.037], [4.505, 8.056, 10.094], [4.707, 2.723, 10.096], [0.924, 9.36, 11.627], [2.082, 3.998, 11.687], [0.463, 1.724, 13.457], [5.264, 8.296, 13.743], [2.984, 10.374, 13.621], [4.403, 3.9, 13.746], [1.495, 6.31, 13.693], [5.226, 0.336, 15.73], [0.466, 4.567, 15.834], [1.495, 8.793, 15.705], [2.663, 2.316, 15.512], [3.859, 6.424, 15.559], [2.982, 4.653, 17.778], [4.087, 8.968, 17.659], [5.365, 2.68, 17.79], [0.341, 6.898, 17.729], [1.653, 0.507, 17.682], [-0.208, 10.022, 19.879], [1.118, 3.733, 19.904], [2.244, 7.828, 19.905], [3.496, 1.509, 19.839], [4.664, 5.917, 20.023], [4.663, 3.486, 21.766], [5.864, 7.806, 21.985], [0.885, 1.363, 21.793], [1.97, 5.608, 22.158], [3.303, 9.873, 21.811]]}}], "notes_on_the_results": {"notes": ["the search could add or remove atoms at the chemical potentials given, as if from a reservoir, and the interface energy includes what that gained; had the two crystals been their only source, with pure elements left over, the same cells would give 1.75 J/m², or less if those elements reacted in turn", "in cell 1 the thin contact has sheared, changed its structure or lost its order, as most atoms in its middle have left its crystal's sites, and the interface energy includes what that gained"]}, "run_times": ["structure search with the learned potential PET-MAD, 2 runs (175 to 183 atoms): 1,023 to 1,152 s each on 16 vCPUs (AMD EPYC).", "r²SCAN relaxation in our DFT code, 2 runs (175 to 183 atoms): 112 to 603 s each on 16 vCPUs (AMD EPYC, Intel Xeon).", "r²SCAN single point in our DFT code (183 atoms): 599 s on 16 vCPUs (AMD EPYC).", "r²SCAN single point in our DFT code (175 atoms): 237 s on 16 vCPUs (Intel Xeon)."]}